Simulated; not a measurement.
{"series": "Permittivity and gap: perovskite SrMO₃ with 1 Bi for Sr and 1 K for Sr in 8 formula units, in the lowest arrangement found, stress-free", "what_changes": "M", "about": "These values are gathered from the members' own records, and the series may have further members that aren't given here. A pair of members is compared in the methods that have both. The methods disagree on it if two put it in opposite orders, each by more than any stated margin, and it's otherwise too close to tell if one is within that margin. Signs are counted likewise. A percentage is null where the mean size is within the margin. Agreement between methods doesn't show that they're right.", "quantities": [{"quantity": "1000 over the mean static permittivity", "methods_and_checks": ["DFT in VASP at 0 K, in small ordered cells, from structures that the learned potential PET-MAD proposed. Each functional has its own relaxations. A ferroelectric cell's permittivity is that of one frozen domain. So a dopant or strain that makes it more polar can lower it here, and yet raise it at room temperature, by bringing the Curie point nearer. No such permittivity has a check against measurements. Of the checks against measurements that bear on such cells, r²SCAN+rVV10 passed 2 and missed 1, as the members' records say. It missed the check of changes with doping and alloying. A doped cell is one arrangement in one shape of cell, either of which can decide the sign of a change."], "members": [{"member": "Hf", "note": "By formal charges, its ions' shifts give a polarisation in µC/cm² of 6.3 in r²SCAN+rVV10, 6 in PBEsol and 5.5 in the LDA. Its own record lists a doubt.", "r²SCAN+rVV10": 26.2, "PBEsol": 23.4, "LDA": 26.5}, {"member": "Zr", "note": "By formal charges, its ions' shifts give a polarisation in µC/cm² of 9 in r²SCAN+rVV10, 7.9 in PBEsol and 5.8 in the LDA. Its own record lists a doubt.", "r²SCAN+rVV10": 24.7, "PBEsol": 19.0, "LDA": 23.0}], "agreement": {"margin": 0.4, "all methods": {"on_each_member's_sign": {"agree": 2, "disagree": 0}, "on_each_pair's_order": {"agree": 1, "disagree": 0}}, "PBEsol against r²SCAN+rVV10": {"on_each_member's_sign": {"agree": 2, "disagree": 0}, "on_each_pair's_order": {"agree": 1, "disagree": 0}, "mean_difference": -4.25, "mean_absolute_difference_as_percent_of_the_mean_size": 16.7, "mean_absolute_difference_in_changes_between_members_as_percent_of_their_mean_size": 193.3}, "LDA against r²SCAN+rVV10": {"on_each_member's_sign": {"agree": 2, "disagree": 0}, "on_each_pair's_order": {"agree": 1, "disagree": 0}, "mean_difference": -0.7, "mean_absolute_difference_as_percent_of_the_mean_size": 3.9, "mean_absolute_difference_in_changes_between_members_as_percent_of_their_mean_size": 133.3}}}, {"quantity": "the permittivity between fields of ±1 MV/cm along the most polarisable axis", "methods_and_checks": ["DFT in VASP at 0 K, in small ordered cells, from structures that the learned potential PET-MAD proposed. Each functional has its own relaxations. For such cells it has no check against measurements. A doped cell is one arrangement in one shape of cell, either of which can decide the sign of a change."], "members": [{"member": "Hf", "note": "Its own record lists a doubt.", "r²SCAN+rVV10": 36.0, "PBEsol": 92.1, "LDA": 48.5}, {"member": "Zr", "note": "The field switches it in PBEsol. Its own record lists a doubt.", "r²SCAN+rVV10": 41.4, "PBEsol": 118.0, "LDA": 69.9}], "agreement": {"margin": 1.2, "all methods": {"on_each_member's_sign": {"agree": 2, "disagree": 0}, "on_each_pair's_order": {"agree": 1, "disagree": 0}}, "PBEsol against r²SCAN+rVV10": {"on_each_member's_sign": {"agree": 2, "disagree": 0}, "on_each_pair's_order": {"agree": 1, "disagree": 0}, "mean_difference": 66.3, "mean_absolute_difference_as_percent_of_the_mean_size": 171.4, "mean_absolute_difference_in_changes_between_members_as_percent_of_their_mean_size": 379.6}, "LDA against r²SCAN+rVV10": {"on_each_member's_sign": {"agree": 2, "disagree": 0}, "on_each_pair's_order": {"agree": 1, "disagree": 0}, "mean_difference": 20.5, "mean_absolute_difference_as_percent_of_the_mean_size": 53.0, "mean_absolute_difference_in_changes_between_members_as_percent_of_their_mean_size": 296.3}}}, {"quantity": "the gap, in eV", "methods_and_checks": ["DFT in VASP at 0 K, in small ordered cells, from structures that the learned potential PET-MAD proposed. Each functional has its own relaxations, but for the hybrids and any G₀W₀, which are on the r²SCAN+rVV10 structures. Of the checks against measurements that bear on such cells, HSE06 passed 1 and missed none, as the members' records say. A doped cell is one arrangement in one shape of cell, either of which can decide the sign of a change."], "members": [{"member": "Hf", "note": "Its own record lists a doubt.", "r²SCAN+rVV10": 4.69, "PBEsol": 4.08, "LDA": 4.01, "HSE06": 5.64, "dielectric-dependent hybrid": 6.09}, {"member": "Zr", "note": "Its own record lists a doubt.", "r²SCAN+rVV10": 4.07, "PBEsol": 3.56, "LDA": 3.58, "HSE06": 5.05, "dielectric-dependent hybrid": 5.42}], "agreement": {"margin": 0.02, "all methods": {"on_each_member's_sign": {"agree": 2, "disagree": 0}, "on_each_pair's_order": {"agree": 1, "disagree": 0}}, "PBEsol against r²SCAN+rVV10": {"on_each_member's_sign": {"agree": 2, "disagree": 0}, "on_each_pair's_order": {"agree": 1, "disagree": 0}, "mean_difference": -0.56, "mean_absolute_difference_as_percent_of_the_mean_size": 12.8, "mean_absolute_difference_in_changes_between_members_as_percent_of_their_mean_size": 16.1}, "LDA against r²SCAN+rVV10": {"on_each_member's_sign": {"agree": 2, "disagree": 0}, "on_each_pair's_order": {"agree": 1, "disagree": 0}, "mean_difference": -0.585, "mean_absolute_difference_as_percent_of_the_mean_size": 13.4, "mean_absolute_difference_in_changes_between_members_as_percent_of_their_mean_size": 30.6}, "HSE06 against r²SCAN+rVV10": {"on_each_member's_sign": {"agree": 2, "disagree": 0}, "on_each_pair's_order": {"agree": 1, "disagree": 0}, "mean_difference": 0.965, "mean_absolute_difference_as_percent_of_the_mean_size": 22.0, "mean_absolute_difference_in_changes_between_members_as_percent_of_their_mean_size": 4.8}, "dielectric-dependent hybrid against r²SCAN+rVV10": {"on_each_member's_sign": {"agree": 2, "disagree": 0}, "on_each_pair's_order": {"agree": 1, "disagree": 0}, "mean_difference": 1.37, "mean_absolute_difference_as_percent_of_the_mean_size": 31.4, "mean_absolute_difference_in_changes_between_members_as_percent_of_their_mean_size": 8.1}}}]}